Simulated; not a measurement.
{"formula": "Ba3Ag9In2", "space_group": "Immm", "property": "orbital make-up of the electronic states", "method": {"name": "r²SCAN, with Löwdin's projections of the states", "program": "our DFT code", "known_error": "In our tests on 61 crystals, our DFT code and VASP agreed within 0.05 eV on a centre and 1 point on a share nine times in ten, but another choice of orbitals often changes a share by 10 to 60% of itself, and typically moves a centre by 0.1 eV, or by 0.3 for an early metal's d and 0.7 for a metal's p."}, "notes": ["Our DFT code projects the states on free atoms' orbitals, made orthogonal by Löwdin's method, and our own script averages over energy, so counts and shares are approximate.", "A shell's centre is the mean energy of the middle 80% of its filled states, over all its element's atoms, and its marks are the means around their 10% and 90% points. Its count includes its share of the bonds, so a formally empty shell has one too.", "Energies are from the Fermi level, and states are counted down to −12 eV, or −17 for Ba 5p, In 5s and In 5p. A shell may have gaps between its marks, so its centre is a mean and needn't be a level. Weight in a distant band can pull a mark far out, and the centre too.", "Densities of states are of both spins, and are converged to about 5%, except beside narrow peaks and in dips. Those at the Fermi level are averaged over about 0.1 eV, so beside a steep edge they take in its tail.", "The rest of the states lies in shells that aren't named, such as most elements' outer s, or in no orbital, as between the atoms. Most metals' empty p shells aren't projected on, so their neighbours' counts and shares take in part of that weight.", "The empty d shell of Ba is projected on for the shares, and not for the counts.", "The d shell of Ba is wide enough to take in part of the neighbours' states, so its weight at the Fermi level can be too high.", "These states are calculated without spin–orbit coupling, which would split Ba 5p and In 5p."], "values": {"filled_shells": {"Ba 5p": {"electrons_per_atom": 6.0, "centre_eV": -13.89, "lower_mark_eV": -14.3, "upper_mark_eV": -13.5}, "Ag 4d": {"electrons_per_atom": 9.9, "centre_eV": -4.83, "lower_mark_eV": -5.6, "upper_mark_eV": -3.9}, "In 5s": {"electrons_per_atom": 1.6, "centre_eV": -5.31, "lower_mark_eV": -7.3, "upper_mark_eV": -1.2}, "In 5p": {"electrons_per_atom": 2.6, "centre_eV": -2.49, "lower_mark_eV": -5.7, "upper_mark_eV": -0.3}}, "states_at_the_fermi_level_per_eV_per_atom": 0.47, "mean_states_per_eV_per_atom_in_ranges_from_the_fermi_level": {"−1.5 to 0 eV": 0.34, "−0.3 to 0 eV": 0.43, "0 to 0.3 eV": 0.45, "0 to 1.5 eV": 0.49}, "shares_at_the_fermi_level_percent": {"Ba 5d": 32, "In 5p": 26, "Ag 4d": 5, "In 5s": 3, "the rest": 35}, "states_at_the_fermi_level_per_eV_per_atom_of_its_element": {"Ba 5d": 0.7, "Ag 4d": 0.037, "In 5s": 0.085, "In 5p": 0.85}}, "structure": {"cell": {"a": 4.876, "b": 9.845, "c": 14.606}, "sites": [["Ba", "2a", 0, 0, 0], ["Ba", "4i", 0, 0, 0.2927], ["Ag", "2d", 0.5, 0, 0.5], ["Ag", "8l", 0, 0.2862, 0.1323], ["Ag", "8l", 0, 0.3535, 0.3361], ["In", "4h", 0, 0.1897, 0.5]], "relaxed_in": "r²SCAN", "starting_structure": "a calculated one from the Alexandria database"}, "ground_state": {"method": "r²SCAN", "program": "our DFT code", "energy_above_hull_meV_per_atom": 53, "magnetic_order": "none"}, "notes_on_the_results": {"notes": ["Within 1.5 eV of the Fermi level the density of states, per eV and atom and averaged over about 0.1 eV, is highest (0.62) at +1.40 eV. Within 1.5 eV of the Fermi level it is lowest (0.27) at −0.65 eV."]}, "run_times": {"this_property": ["Our DFT code, r²SCAN single point with density of states, 2 runs (14 atoms, 8×8×8 k-mesh, 15×15×15 k-mesh for the density of states): 3.5 to 4.3 min each on 16 vCPUs (Intel Xeon).", "Of these, the runs added for the analysis of the shells (methods run: r²SCAN) used 68 vCPU-minutes.", "Of these, the runs added for the analysis of the Fermi level (methods run: r²SCAN) used 56 vCPU-minutes.", "A calculation may also rest on runs that weren't added for it."]}}